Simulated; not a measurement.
{"formula": "TlScTe2", "space_group": "R-3m", "property": "orbital make-up of the electronic states", "method": {"name": "r²SCAN+rVV10, with Löwdin's projections of the states", "program": "our DFT code", "known_error": "In our tests on 61 crystals, our DFT code and VASP agreed within 0.05 eV on a centre and 1 point on a share nine times in ten, but another choice of orbitals often changes a share by 10 to 60% of itself, and typically moves a centre by 0.1 eV, or by 0.3 for an early metal's d and 0.7 for a metal's p."}, "notes": ["Our DFT code projects the states on free atoms' orbitals, made orthogonal by Löwdin's method, and our own script averages over energy, so counts and shares are approximate.", "A shell's centre is the mean energy of the middle 80% of its filled states, over all its element's atoms, and its marks are the means around their 10% and 90% points. Its count includes its share of the bonds, so a formally empty shell has one too.", "Energies are from the valence-band top, and states are counted down to −17 eV. A shell may have gaps between its marks, so its centre is a mean and needn't be a level. Weight in a distant band can pull a mark far out, and the centre too.", "The shares of the highest filled and the lowest empty state are means over any states that are degenerate with them. Those within 0.3 eV can differ, since a flatter band nearby can outweigh that state.", "The rest of the states lies in shells that aren't named, such as most elements' outer s, or in no orbital, as between the atoms. Most metals' empty p shells aren't projected on, so their neighbours' counts and shares take in part of that weight.", "The d shell of Sc is wide enough to take in part of the neighbours' states, so its weight in the filled states can be too high.", "These states are calculated without spin–orbit coupling, which would split Te 5p and Tl 6p, and could mix or swap the make-up of the band edges.", "The remaining notes are on the crystal's structure and ground state.", "With spin–orbit coupling a gap in r²SCAN+rVV10 is usually too narrow, so it needn't be nearer the real one than the gap without."], "caution": "The crystal's structure or ground state is in some doubt; see the notes after the results.", "values": {"filled_shells": {"Tl 6s": {"electrons_per_atom": 1.9, "centre_eV": -5.91, "lower_mark_eV": -7.3, "upper_mark_eV": -2.2}, "Tl 6p": {"electrons_per_atom": 1.1, "centre_eV": null, "lower_mark_eV": null, "upper_mark_eV": -2.5}, "Sc 3d": {"electrons_per_atom": 1.7, "centre_eV": -3.08, "lower_mark_eV": null, "upper_mark_eV": -2.0}, "Te 5s": {"electrons_per_atom": 1.7, "centre_eV": -11.72, "lower_mark_eV": -12.6, "upper_mark_eV": -10.2}, "Te 5p": {"electrons_per_atom": 4.6, "centre_eV": -3.2, "lower_mark_eV": -5.2, "upper_mark_eV": -1.9}}, "shares_within_0.3_eV_of_the_valence_band_top_percent": {"Te 5p": 73, "Tl 6s": 21, "Sc 3d": 3, "Tl 6p": 1, "Te 5s": 1, "the rest": 1}, "shares_within_0.3_eV_of_the_conduction_band_bottom_percent": {"Sc 3d": 84, "Te 5p": 5, "Tl 6p": 2, "Te 5s": 1, "the rest": 8}, "shares_of_the_highest_filled_state_percent": {"Te 5p": 76, "Tl 6s": 23, "the rest": 1}, "shares_of_the_lowest_empty_state_percent": {"Sc 3d": 86, "Tl 6p": 3, "Te 5p": 3, "the rest": 8}}, "structure": {"cell": {"a": 4.226, "c": 24.138}, "sites": [["Tl", "3a", 0, 0, 0], ["Sc", "3b", 0, 0, 0.5], ["Te", "6c", 0, 0, 0.2349]], "relaxed_in": "r²SCAN+rVV10", "starting_structure": "a calculated one from the Materials Project"}, "ground_state": {"method": "r²SCAN+rVV10", "program": "our DFT code", "energy_above_hull_meV_per_atom": 0, "magnetic_order": "none"}, "notes_on_the_results": {"notes": ["Part of Tl 6p lies far down, among the s bands, which pull its lower mark down to −11.9 eV, and can pull its centre too, which comes out at −5.44 eV, so neither is given as a value.", "Part of Sc 3d lies far down, among the s bands, which pull its lower mark down to −7.7 eV, so that isn't given as a value.", "The remaining notes are on the crystal's structure and ground state.", "In r²SCAN+rVV10, a gap as narrow as this crystal's is often half the real one, or less."]}, "run_times": {"this_property": ["Our DFT code, r²SCAN+rVV10 single point with density of states (4 atoms, 8×8×8 k-mesh, 15×15×15 k-mesh for the density of states): 9 s on 16 vCPUs (AMD EPYC)."]}}